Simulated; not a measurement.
{"formula": "LaAgAu", "space_group": "P-6m2", "property": "plasma frequency and Fermi velocity", "method": {"name": "r²SCAN", "program": "The DFT code and BoltzTraP2 26.3.1", "known_error": "In our tests on 28 metals, its plasma frequencies missed the measured ones by 13% in the median and were mostly too high, most of all in the magnets Fe and FeSn, at 1.7 and 2.6 times the measured."}, "notes": ["BoltzTraP2 interpolated the bands from 520 irreducible k-points. The sums over the Fermi surface are at 300 K, without spin–orbit coupling. The plasma frequency is Drude's, unscreened. All electrons are taken to have one mean free path λ, which isn't calculated. Correlations that make electrons heavier are left out."], "caution": "The crystal's structure or ground state is in some doubt; see the notes after the results.", "structure": {"cell": {"a": 4.758, "c": 3.748}, "sites": [["La", "1a", 0, 0, 0], ["Ag", "1d", "1/3", "2/3", 0.5], ["Au", "1f", "2/3", "1/3", 0.5]], "relaxed_in": "r²SCAN", "starting_structure": "a calculated one from the Alexandria database"}, "values": {"plasma_frequency_eV": 4.8, "rms_fermi_velocity_1e5_m_per_s": 5.51, "resistivity_times_mean_free_path_1e-16_ohm_m2": 12.8, "lowest_plasma_frequency_eV": 4.01, "highest_plasma_frequency_eV": 5.15, "resistivity_times_mean_free_path_along_best_axis_1e-16_ohm_m2": 11.2, "resistivity_times_mean_free_path_along_worst_axis_1e-16_ohm_m2": 17.7}, "ground_state": {"method": "r²SCAN", "program": "dft", "energy_above_hull_meV_per_atom": 20, "magnetic_order": "none"}, "notes_on_the_results": {"notes": ["The plasma frequency is 5.15 eV in the ab plane and 4.01 along c, with a root mean square of 4.80. On their own k-mesh, these sums have 0.71 states per eV and atom at the Fermi level.", "The resistivity times λ is 11.2 × 10⁻¹⁶ Ω m² in the ab plane and 17.7 along c, with a harmonic mean of 12.8.", "The remaining notes are on the crystal's structure and ground state.", "The crystal lies 20 meV per atom above another structure of this formula, one from our own calculations in space group P-62m."]}, "run_times": {"this_property": ["r²SCAN single point with band energies, 5 runs (3 atoms, 704 k-points): from 12 s (bands at 98 k-points) to 25 s (bands at 520 k-points) on 4 vCPUs (Intel Xeon), summing to 1.7 min.", "BoltzTraP2, band interpolation and Boltzmann transport, 3 runs (3 atoms, 3 bands): from 8 s (520 irreducible k-points) to 9 s (240 irreducible k-points) on 4 vCPUs (AMD EPYC), summing to 26 s.", "Together these used 8.4 vCPU-minutes."]}}